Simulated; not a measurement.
{"formula": "Ba4Zn", "space_group": "Pm-3m", "property": "optical response and colour of a metal", "method": {"name": "r²SCAN", "program": "dft", "known_error": "In our tests on 21 metals, its reflectance near 633 nm missed the measured one by 4 percentage points in the median, but by 19 to 28 in copper, TiN and AuAl₂, and in an earlier test by 38 in VN."}, "notes": ["The spectrum is that of independent particles, without local fields or spin–orbit coupling. The free electrons' damping isn't calculated, but taken as 0.1 eV. The transitions between bands are smeared by 0.1 eV, and their lifetimes, which would smooth peaks and dips, are left out.", "A reflectance is a flat surface's at normal incidence, and the colour is that of its mirror reflection in daylight. They and ε are means over polarisations. The film is free-standing and has that mean ε, and the sunlight is AM1.5G. The sphere is far smaller than the wavelength, and a value for a range is a mean over photon energy. The dip is the lowest clear local minimum from 390 to 750 nm, and its place is only rough.", "These are the figures of the magnetic order that is given, and can change much with that order. The plasma energy and colour can be far off if the moments are false.", "The lowest plasmon is taken as the first energy at which ε₁ rises through zero with an ε₂ under 2, or under 5 if that zero is sharp. The strongest peak of energy loss can lie far higher.", "The remaining notes are on the crystal's structure and ground state.", "r²SCAN can give a metal moments that are too large, or that the real one lacks, and can choose the wrong order."], "caution": "The crystal's structure or ground state is in some doubt; see the notes after the results.", "values": {"unscreened_plasma_energy_of_free_electrons_eV": 2.19, "lowest_plasmon_eV": 3.73, "interband_onset_eV": null, "width_of_clear_window_above_plasmon_eV": 0.0, "reflectance_percent": {"450 nm": 47, "550 nm": 58, "633 nm": 54, "650 nm": 55}, "permittivity_at_633_nm": {"ε1": -4.5, "ε2": 7.4}, "dip_in_reflectance": {"wavelength_nm": 460, "reflectance_percent": 46}, "interband_ε2": {"0.5 eV": 44, "0.75 eV": 32, "1 eV": 27, "1.25 eV": 18, "1.5 eV": 10, "2 eV": 7.1, "3 eV": 2.7, "5 eV": 2.5}, "plasmonic_quality_−ε1/ε2_at_633_nm": 0.61, "colour_CIELAB": {"L*": 80, "a*": -8, "b*": 6, "C*": 10}, "sunlight_absorbed_by_an_opaque_piece_percent": 42, "daylight_through_a_10_nm_film_percent": 51, "absorption_of_a_small_sphere_in_water_um2_per_um3": {"400 to 700 nm": 59, "700 to 1350 nm": 9.9}, "mean_interband_ε2_from_800_to_2500_nm": 25}, "structure": {"cell": {"a": 6.675}, "sites": [["Ba", "1a", 0, 0, 0], ["Ba", "3c", 0, 0.5, 0.5], ["Zn", "1b", 0.5, 0.5, 0.5]], "relaxed_in": "r²SCAN", "starting_structure": "a calculated one from the Alexandria database"}, "ground_state": {"method": "r²SCAN", "program": "dft", "energy_above_hull_meV_per_atom": 72, "magnetic_order": "ferromagnetic"}, "notes_on_the_results": {"notes": ["The mean ε₁ first rises through zero at 0.32 eV, but with an ε₂ of 49 that is too damped to count as a plasmon. The lowest zero that is sharp, or has little loss, is the plasmon at 3.73 eV.", "Up to 8 eV, the mean ε₂ of the transitions between bands has local peaks of 46 at 0.4 eV and 2.8 at 4.3 eV. It is already over 1 at 0.3 eV, the lowest energy that is looked at, so no onset is given. It is over 1 at the plasmon, so no clear window, in which it would stay under 1, opens there.", "Between 0.5 and 5 eV, a small sphere of it in water absorbs with its most prominent peak at 3.12 eV, where its cross-section for each volume is 113 μm² per μm³ and ε is −2.3 + 2.3i. The sphere's plasmon needs ε₁ near −3.5 and a small ε₂.", "The remaining notes are on the crystal's structure and ground state.", "Another structure of this formula, one from Alexandria in space group I4/mmm, lies 70 meV per atom below the crystal."]}, "run_times": {"this_property": ["r²SCAN single point with independent-particle optics (5 atoms, 500 k-points, 124 bands, k·p interpolation between the k-points, spin-polarised): 2.7 min on 4 vCPUs (Intel Xeon)."]}}